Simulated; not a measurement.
{"formula": "Cu2InBSe4", "space_group": "I-4", "property": "dielectric response", "method": {"name": "r²SCAN perturbation theory, at 0 K", "program": "dft"}, "notes": ["In our tests on crystals that have gaps under 1.5 eV and no Pb or Bi, the electronic permittivity was up to 40% off.", "Our six compounds of Cu had electronic permittivities 15 to 38% too high.", "The indices and the reflectance, at normal incidence, hold well below the gap and above the vibrations, and the polarisability is by Clausius and Mossotti's relation. A single permittivity is a mean over directions, and the single index and the reflectance follow from the mean electronic permittivity. The principal indices are listed lowest first, and the birefringence is their spread.", "Tensors have x along a and y in the plane of a and b, and a Born tensor is that of the atom at its site's listed position, with a row for each direction of the field. An element's sites are numbered in the structure's order.", "The listed frequencies are harmonic, at Γ and transverse, with each degenerate set given once. Stability away from Γ wasn't calculated.", "The static permittivity is for a cell that keeps its shape, so it leaves out any part from a piezoelectric strain.", "The remaining notes are on the crystal's structure and ground state.", "r²SCAN puts Cu's and Ag's filled d levels too high, so such a compound's gap is typically 0.6 to 1.1 eV too narrow, and can close."], "caution": "Some of these results are doubtful; see the notes after them.", "structure": {"cell": {"a": 5.515, "c": 10.827}, "sites": [["Cu", "2a", 0, 0, 0], ["Cu", "2c", 0, 0.5, 0.25], ["In", "2b", 0, 0, 0.5], ["B", "2d", 0, 0.5, 0.75], ["Se", "8g", 0.2059, 0.2615, 0.8579]], "relaxed_in": "r²SCAN", "starting_structure": "a calculated one from the Open Quantum Materials Database"}, "values": {"static_permittivity": 11.8, "electronic_permittivity": 9.33, "ionic_permittivity": 2.46, "refractive_index": 3.05, "principal_refractive_indices": [3.047, 3.047, 3.068], "birefringence": 0.02, "reflectance_below_the_gap": 0.257, "electronic_polarisability_Å3_per_formula_unit": 28.9, "static_permittivity_tensor": [[11.8, 0, 0], [0, 11.8, 0], [0, 0, 11.8]], "electronic_permittivity_tensor": [[9.29, 0, 0], [0, 9.29, 0], [0, 0, 9.41]], "born_charges_e": [{"site": "Cu1", "mean": 0.88, "tensor": [[0.81, 0.16, 0], [-0.16, 0.81, 0], [0, 0, 1.02]]}, {"site": "Cu2", "mean": 0.91, "tensor": [[1.09, -0.03, 0], [0.03, 1.09, 0], [0, 0, 0.54]]}, {"site": "In", "mean": 2.95, "tensor": [[2.8, 0.12, 0], [-0.12, 2.8, 0], [0, 0, 3.24]]}, {"site": "B", "mean": 1.76, "tensor": [[1.8, -0.44, 0], [0.44, 1.8, 0], [0, 0, 1.68]]}, {"site": "Se", "mean": -1.62, "tensor": [[-1.74, 0.23, -0.67], [0.14, -1.51, 0.24], [-0.52, 0.21, -1.62]]}], "infrared_active_frequencies_cm-1": [60, 86, 99, 104, 147, 186, 191, 193, 225, 246, 518, 519], "permittivity_that_each_adds": [0.02, 0.14, 0.03, 0.32, 0.73, 0.35, 0.1, 0.05, 0.26, 0.06, 0.12, 0.29], "other_optical_frequencies_cm-1": [184, 191, 225], "highest_polar_longitudinal_frequency_cm-1": 531}, "ground_state": {"method": "r²SCAN", "program": "dft", "energy_above_hull_meV_per_atom": 51, "magnetic_order": "none"}, "notes_on_the_results": {"notes": ["The k-mesh may be coarse for the vibrations. It wasn't refined further, since a small error in their forces would change the static permittivity by under 4%.", "The least direct gap is only 0.97 eV in r²SCAN, whose gaps are usually too narrow, so the electronic permittivity and the figures that follow from it may be too large. In our tests r²SCAN's ε∞ was 7% above measurement in GaAs, but 29% in Cu₂O, whose band edge has d states.", "Of the 2.46 that the ions add to the mean permittivity, 0.73 comes from the vibration at 147 cm⁻¹ (kinetic energy 56% Cu and 38% Se), 0.35 from that at 186 cm⁻¹ (46% Se, 38% Cu and 15% In) and 0.32 from that at 104 cm⁻¹ (44% Cu, 28% In and 26% Se). The lowest vibration that adds 0.1 or more is at 86 cm⁻¹ (41% In, 35% Cu and 23% Se), and adds 0.14. The polar vibrations' mean frequency, weighted by what each adds and taken over inverse squares, is 151 cm⁻¹. That leaves out those under 86 cm⁻¹, which together add only 0.02.", "The lowest optical vibration's kinetic energy is 49% Cu, 34% Se and 16% In, and the highest one's 95% B."], "on_the_method": {"known_error": "In our tests against measurements, in r²SCAN, electronic permittivities over 5, in transition metals' compounds, were typically 16% too high (12 crystals), and static ones under 20 in those compounds were 13% off (10, mostly measured at room temperature)."}}, "run_times": {"this_property": ["r²SCAN DFPT Γ-point phonons, permittivity and Born charges with their ground state (8 atoms, 128 k-points, 432-point k-mesh for the density and further k-points of its own for the field's response): 2.2 min on 16 vCPUs (AMD EPYC)."]}}